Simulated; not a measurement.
{"formula": "Pt12AgIn3", "space_group": "P4/mmm", "property": "plasma frequency and Fermi velocity", "method": {"name": "r²SCAN", "program": "The DFT code and BoltzTraP2 26.3.1", "known_error": "In our tests on 28 metals, its plasma frequencies missed the measured ones by 13% in the median and were mostly too high, most of all in the magnets Fe and FeSn, at 1.7 and 2.6 times the measured."}, "notes": ["BoltzTraP2 interpolated the bands from 3570 irreducible k-points. The sums over the Fermi surface are at 300 K, without spin–orbit coupling. The plasma frequency is Drude's, unscreened. All electrons are taken to have one mean free path λ, which isn't calculated. Correlations that make electrons heavier are left out."], "values": {"plasma_frequency_eV": 4.05, "rms_fermi_velocity_1e5_m_per_s": 3.21, "resistivity_times_mean_free_path_1e-16_ohm_m2": 10.7, "lowest_plasma_frequency_eV": 3.45, "highest_plasma_frequency_eV": 4.33, "resistivity_times_mean_free_path_along_best_axis_1e-16_ohm_m2": 9.41, "resistivity_times_mean_free_path_along_worst_axis_1e-16_ohm_m2": 14.6}, "structure": {"cell": {"a": 4.013, "c": 15.941}, "sites": [["Pt", "1a", 0, 0, 0], ["Pt", "1b", 0, 0, 0.5], ["Pt", "2g", 0, 0, 0.2487], ["Pt", "4i", 0, 0.5, 0.1238], ["Pt", "4i", 0, 0.5, 0.374], ["Ag", "1c", 0.5, 0.5, 0], ["In", "1d", 0.5, 0.5, 0.5], ["In", "2h", 0.5, 0.5, 0.248]], "relaxed_in": "r²SCAN", "starting_structure": "a calculated one from the Alexandria database"}, "ground_state": {"method": "r²SCAN", "program": "dft", "energy_above_hull_meV_per_atom": 22, "magnetic_order": "none"}, "notes_on_the_results": {"notes": ["The plasma frequency is 4.33 eV in the ab plane and 3.45 along c, with a root mean square of 4.05. On their own k-mesh, these sums have 0.98 states per eV and atom at the Fermi level.", "The resistivity times λ is 9.41 × 10⁻¹⁶ Ω m² in the ab plane and 14.6 along c, with a harmonic mean of 10.7."]}, "run_times": {"this_property": ["r²SCAN single point with band energies, 17 runs (16 atoms, 196 k-points): from 12 s (bands at 40 k-points) to 63 s (bands at 320 k-points) on 16 vCPUs (AMD EPYC), summing to 9.6 min.", "BoltzTraP2, band interpolation and Boltzmann transport, 5 runs (16 atoms): from 3 s (12 bands, 90 irreducible k-points) to 17 s (14 bands, 1,309 irreducible k-points) on 4 vCPUs (AMD EPYC), summing to 38 s.", "BoltzTraP2, band interpolation and Boltzmann transport (16 atoms, 14 bands, 3,570 irreducible k-points): 82 s on 32 vCPUs (AMD EPYC).", "Together these used 3.3 vCPU-hours."]}}